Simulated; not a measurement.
{"formula": "AlH3", "space_group": "R-3c", "property": "relaxed structure and ground state", "method": {"name": "PBE", "program": "VASP 6.6.1", "in_general": "The crystal is relaxed with density functional theory in VASP, a plane-wave PAW code, using PBE, a GGA functional, with spin. DFT starts from a learned potential's guess (PET-MAD or PET-OMat) where that lies near the starting structure, and from the starting structure too where the guess goes far. A few collinear magnetic orders are tried wherever a moment survives, and the relaxation keeps the starting symmetry unless such an order lowers it. All this is at 0 K, for perfectly ordered crystals, without zero-point energy, spin–orbit coupling, a Hubbard U or long-range dispersion forces. VASP gives the energies, forces and stresses, and our own optimiser moves the atoms and the cell, with the stress corrected for the finite cutoff."}, "structure": {"cell": {"a": 4.486, "c": 11.841}, "sites": [["Al", "6b", 0, 0, 0], ["H", "18e", 0.3738, 0, 0.25]], "relaxed_in": "PBE", "starting_structure": "a calculated one from the Materials Project", "before_relaxation": {"space_group": "R-3c", "cell": {"a": 4.407, "c": 11.711}, "sites": [["Al", "6b", 0, 0, 0], ["H", "18e", 0.3674, 0, 0.25]]}}, "values": {"volume_Å3_per_atom": 8.6, "density_g_per_cm3": 1.45, "formation_energy_eV_per_atom": -0.004, "band_gap_eV": 2.13, "least_direct_gap_eV": 2.24, "magnetic_order": "none"}, "notes_on_the_results": {"notes": ["Relaxed AlH₃: space group R-3c, 8 atoms in the primitive cell, 8.60 Å³ per atom, 1.45 g/cm³", "Neighbours: Al has 6 H at 1.72 Å [AlH₆ octahedron]. H has 2 Al at 1.72 Å (142° apart). The shortest Al–Al distance is 3.26 Å.", "Formation energy: −0.004 eV per atom, from fcc Al (space group Fm-3m) and H₂ molecules.", "Magnetism: no moments survive from a start with parallel spins.", "Band gap (PBE): 2.13 eV, indirect, from a point near k = (0, 0.28, 0.79) to Γ. The least direct gap is 2.24 eV, at Γ. Here k is in the reciprocal axes of the conventional cell."]}, "run_times": {"this_calculation": ["VASP, PBE single point, 2 runs (8 atoms): 6 s (7×7×7 k-mesh) and 8 s (4×4×4 k-mesh, spin-polarised, light settings) on 16 vCPUs (AMD EPYC).", "The learned potential PET-OMat, finite-difference Hessian to precondition DFT's relaxation (8 atoms): 10 s on 4 vCPUs (AMD EPYC).", "VASP, PBE relaxation (8 atoms, 4×4×4 k-mesh, 4 steps): 13 s on 16 vCPUs (Intel Xeon).", "VASP, PBE single point with band energies (8 atoms, 5×5×5 k-mesh, bands at 135 k-points): 12 s on 16 vCPUs (AMD EPYC).", "Together these used 11 vCPU-minutes."]}}